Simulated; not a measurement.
{"formula": "IrS2", "space_group": "C2/m", "property": "plasma frequency and Fermi velocity", "method": {"name": "r²SCAN", "program": "The DFT code and BoltzTraP2 26.3.1", "known_error": "In our tests on 28 metals, its plasma frequencies missed the measured ones by 13% in the median and were mostly too high, most of all in the magnets Fe and FeSn, at 1.7 and 2.6 times the measured."}, "notes": ["BoltzTraP2 interpolated the bands from 388 irreducible k-points. The sums over the Fermi surface are at 300 K, without spin–orbit coupling. The plasma frequency is Drude's, unscreened. All electrons are taken to have one mean free path λ, which isn't calculated. Correlations that make electrons heavier are left out."], "structure": {"cell": {"a": 17.638, "b": 3.578, "c": 4.748, "beta": 90.24}, "sites": [["Ir", "2a", 0, 0, 0], ["Ir", "4i", 0.341, 0, 0.4924], ["S", "4i", 0.1211, 0, 0.7905], ["S", "4i", 0.2189, 0, 0.2628], ["S", "4i", 0.4572, 0, 0.7138]], "relaxed_in": "r²SCAN", "starting_structure": "a calculated one from the Alexandria database"}, "values": {"plasma_frequency_eV": 2.04, "rms_fermi_velocity_1e5_m_per_s": 2.73, "resistivity_times_mean_free_path_1e-16_ohm_m2": 33.4, "lowest_plasma_frequency_eV": 1.52, "highest_plasma_frequency_eV": 2.36, "resistivity_times_mean_free_path_along_best_axis_1e-16_ohm_m2": 25.2, "resistivity_times_mean_free_path_along_worst_axis_1e-16_ohm_m2": 59.6}, "ground_state": {"method": "r²SCAN", "program": "dft", "energy_above_hull_meV_per_atom": 49, "magnetic_order": "none"}, "notes_on_the_results": {"notes": ["The plasma frequency is 2.36 eV along b, 2.15 at 20° from the normal to the ab plane and 1.52 at 5° from [10−1], with a root mean square of 2.04. On their own k-mesh, these sums have 0.36 states per eV and atom at the Fermi level.", "The resistivity times λ is 25.2 × 10⁻¹⁶ Ω m² along b, 29.8 at 14° from the normal to the ab plane and 59.6 at 14° from a, with a harmonic mean of 33.4.", "The remaining notes are on the crystal's structure and ground state.", "The crystal lies 49 meV per atom above another structure of this formula, a measured one (COD 1538595) in space group Pnma."]}, "run_times": {"this_property": ["r²SCAN single point with band energies, 3 runs (9 atoms, 336 k-points): from 6 s (bands at 388 k-points) to 11 s (bands at 320 k-points) on 16 vCPUs, summing to 24 s.", "BoltzTraP2, band interpolation and Boltzmann transport, 2 runs (9 atoms, 3 bands): 4 s (138 irreducible k-points) and 4 s (388 irreducible k-points) on 4 vCPUs (AMD EPYC).", "Together these used 6.9 vCPU-minutes."]}}